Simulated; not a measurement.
{"formula": "Sc3Bi2Te", "space_group": "Fddd", "property": "electric field gradients and quadrupole couplings", "method": {"name": "r²SCAN+rVV10", "program": "dft", "known_error": "In our tests on 74 crystals, 83 quadrupole couplings of various elements lay typically 10% from the measured ones, and within 25% four times in five, though small ones can be far off."}, "notes": ["The gradients are for atoms at rest. Vzz is the tensor's principal value of largest size. A coupling is the size of eQVzz/h, for the isotope's tabulated quadrupole moment Q (Stone, IAEA, INDC(NDS)-0833, 2021, and for Bi arXiv:2503.19488). A site's number counts its element's sites in the structure's order. The gradients are calculated with harder PAW data than usual, which can change the gradients at elements other than Bi by about a tenth.", "Spin–orbit coupling is left out, which can move the gradients at and beside Bi and Te. In our tests it moved some heavy elements' by next to nothing, and Bi's in Bi₂Se₃ by over half."], "caution": "Some of these results are doubtful; see the notes after them.", "structure": {"origin_choice": 2, "cell": {"a": 8.401, "b": 11.889, "c": 25.231}, "sites": [["Sc", "16e", 0.3729, 0.125, 0.125], ["Sc", "32h", 0.1261, 0.3737, 0.0421], ["Bi", "16g", 0.125, 0.125, 0.0414], ["Bi", "16g", 0.125, 0.125, 0.3753], ["Te", "16g", 0.125, 0.125, 0.5418]], "relaxed_in": "r²SCAN+rVV10", "starting_structure": "a calculated one from the Alexandria database"}, "values": {"sites": {"Sc1": {"Vzz_1e21_V_per_m2": -0.88, "asymmetry": 0.02, "isotope": "45Sc", "quadrupole_coupling_size_MHz": 4.7, "highest_NQR_line_MHz": 1.01}, "Sc2": {"Vzz_1e21_V_per_m2": -0.96, "asymmetry": 0.08, "isotope": "45Sc", "quadrupole_coupling_size_MHz": 5.13, "highest_NQR_line_MHz": 1.1}, "Bi1": {"Vzz_1e21_V_per_m2": -1.23, "asymmetry": 0.51, "Vzz_axis": "towards a neighbouring Sc", "isotope": "209Bi", "quadrupole_coupling_size_MHz": 12.6, "highest_NQR_line_MHz": 2.05}, "Bi2": {"Vzz_1e21_V_per_m2": 1.48, "asymmetry": 0.74, "Vzz_axis": "at 80° to its shortest bond (to Sc)", "isotope": "209Bi", "quadrupole_coupling_size_MHz": 15.1, "highest_NQR_line_MHz": 2.4}, "Te": {"Vzz_1e21_V_per_m2": -0.64, "asymmetry": 0.12}}}, "ground_state": {"method": "r²SCAN+rVV10", "program": "dft", "energy_above_hull_meV_per_atom": 20, "magnetic_order": "none"}, "notes_on_the_results": {"notes": ["At Bi1, a coarser mesh of k-points changes the gradient by 24%.", "At Bi2, a coarser mesh of k-points changes the gradient by 16%.", "By Löwdin's projections, Bi1's p orbital along the axis of Vzz holds 1.36 electrons, and the two across it 1.36 each on average; Bi2's p orbital along the axis of Vzz holds 1.37 electrons, and the two across it 1.36 each on average. These counts move charge from anions to cations, so they compare only between sites with like neighbours, and to about 0.03 electron. In our tests an imbalance of under 0.2 electron followed the gradient poorly.", "At Sc1, Sc2 and Te, a coarser mesh of k-points may change the gradient by up to a quarter, or by 0.04 × 10²¹ V/m² where it is small."]}, "run_times": {"this_property": ["r²SCAN+rVV10 single point with electric field gradients, 2 runs (24 atoms, 800 eV cutoff): 70 s (135 k-points) and 2.5 min (320 k-points) on 16 vCPUs (AMD EPYC).", "r²SCAN+rVV10 single point (24 atoms, 135 k-points): 36 s on 16 vCPUs (AMD EPYC).", "Together these used 69 vCPU-minutes."]}}